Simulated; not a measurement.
{"formula": "Na2RuO3", "space_group": "C2/c", "property": "surface energy and band edges", "of": {"face": "(1 1 1)", "termination": "O, with O at 0.20 Å and Na3Ru at 0.61 Å beneath it as cut"}, "method": {"name": "r²SCAN on a slab", "program": "dft", "known_error": "Magnets with a gap are untested, and on ten faces of other crystals ionisation energies were on average 0.8 eV too low in r²SCAN and 0.4 eV off in HSE06, and up to 1.7 and 1.1 too low."}, "notes": ["The slab was started in the crystal's magnetic order, and no other was tried at the face.", "The band edges are the crystal's own, and leave out the face's states in the gap.", "The moments are sizes, for each element's outermost atoms, however deep those lie. Each is within a sphere whose radius is about 0.4 of its atom's shortest bond, so a change in that bond at the face changes the value by that alone.", "The cut parts a slightly buckled plane of atoms, and a face that ends in the whole plane can have very different values.", "The cut breaks 24.1 Na–O (2.25 to 2.45 Å) and 6.0 Ru–O (1.98 to 2.10 Å) bonds per nm², for the two new faces together.", "The slab's atoms weren't shaken in DFT, so any distortion that orders the orbitals at the face may have been missed. In our tests with a U on six faces whose ions have a choice of orbitals, shaking lowered two surface energies, by 12 and 23%.", "The slab is bare and stoichiometric. A learned potential (PET-OMat) chose its cut and starting positions, from which r²SCAN relaxed it, with its middle held. A reconstruction may have been missed.", "The remaining notes are on the crystal's structure and ground state.", "r²SCAN can choose the wrong magnetic order, or give one to a crystal that really has none."], "caution": "Some of these results are doubtful; see the notes after them.", "structure": {"cell": {"a": 5.424, "b": 9.311, "c": 10.711, "beta": 99.79}, "sites": [["Na", "4c", 0.25, 0.25, 0], ["Na", "4e", 0, 0.5854, 0.25], ["Na", "8f", 0.2386, 0.4201, 0.5012], ["Ru", "4e", 0, 0.2525, 0.25], ["Ru", "4e", 0, 0.9173, 0.25], ["O", "8f", 0.0979, 0.0852, 0.1473], ["O", "8f", 0.1438, 0.4004, 0.146], ["O", "8f", 0.1446, 0.2295, 0.6466]], "relaxed_in": "r²SCAN", "starting_structure": "a measured one from the Crystallography Open Database", "slab": {"atoms": 240, "thickness_A": 20.1, "surface_cell": {"a": 10.85, "b": 12.36, "gamma": 82.1}}}, "values": {"surface_energy_J_per_m2": 1.15, "ionisation_energy_eV": 3.57, "electron_affinity_eV": 2.88, "gap_at_face_eV": 0.46, "empty_surface_states_below_conduction_bottom_eV": 0.23, "tensile_surface_stress_averaged_over_directions_N_per_m": 1.0, "outer_atoms_move_out_from_slab_middle_A": {"O": -0.17}, "moment_within_spheres_of_topmost_atoms_μB": {"Ru": 1.04}, "their_moment_within_spheres_in_the_crystal_μB": {"Ru": 1.11}}, "ground_state": {"method": "r²SCAN", "program": "dft", "energy_above_hull_meV_per_atom": 0, "magnetic_order": "antiferromagnetic"}, "notes_on_the_results": {"notes": ["Those differ slightly, which adds to the error of any difference between the runs, and can by itself fail a check.", "HSE06 wasn't run on this slab, and so gives no band edges, but it gives the crystal a gap of 2.14 eV.", "Another cut of this face gives 1.16 J/m².", "The remaining notes are on the crystal's structure and ground state.", "In its magnetic order, a distortion strains the crystal by up to 0.8% and shifts atoms by up to 0.05 Å, which is averaged out in the structure that is given.", "Without a U, the gap in r²SCAN of a compound with moments on an open d shell can be several times too narrow.", "The ground state leaves out spin–orbit coupling, which is strong on Ru, and can change or remove the moments, and with them the order and any gap."]}, "run_times": {"this_property": ["The learned potential PET-OMat, first guess at the structure, which DFT may not use (48 atoms): 12 s on 4 vCPUs (Intel Xeon).", "The learned potential PET-OMat, screening and relaxations of candidate slabs, 6 runs: from 7 s (at most 96 atoms) to 8.2 min (at most 200 atoms, 8 faces) on 16 vCPUs, summing to 18 min.", "r²SCAN relaxation in a fixed cell, 7 runs (spin-polarised, cell with vacuum): from 4.4 min (48 atoms, 28 k-points, 3 steps) to 15 min (144 atoms, 6 k-points, 20 steps) on 16 vCPUs, summing to 72 min.", "r²SCAN relaxation in a fixed cell (240 atoms, 9 k-points, spin-polarised, cell with vacuum, 7 steps): 14 min on 32 vCPUs (AMD EPYC).", "r²SCAN single point, 11 runs (spin-polarised): from 64 s (48 atoms, 72 k-points) to 24 min (240 atoms, 9 k-points, cell with vacuum) on 16 vCPUs, summing to 81 min.", "r²SCAN single point with band energies, 6 runs (spin-polarised): from 18 s (48 atoms, 16 k-points, bands at 1 k-point) to 55 min (240 atoms, 9 k-points, bands at 14 k-points, cell with vacuum) on 16 vCPUs, summing to 1.7 h.", "r²SCAN relaxation in a fixed cell, 3 runs (spin-polarised, cell with vacuum): from 12 min (48 atoms, 15 k-points, 6 steps) to 7.0 h (144 atoms, 9 k-points, 9 steps) on 16 vCPUs (AMD EPYC), summing to 9.7 h.", "r²SCAN single point, 2 runs (48 atoms, spin-polarised, cell with vacuum): 2.6 min (12 k-points) and 19 min (66 k-points) on 16 vCPUs (AMD EPYC).", "r²SCAN single point (96 atoms, 66 k-points, spin-polarised, cell with vacuum): 83 min on 32 vCPUs (AMD EPYC).", "HSE06 single point with band energies (48 atoms, 16 k-points, bands at 2 k-points, spin-polarised): 1.8 min on 32 vCPUs (AMD EPYC).", "HSE06 single point (48 atoms, 12 k-points, spin-polarised, cell with vacuum): 83 min on 16 vCPUs (AMD EPYC).", "Together these used 308 vCPU-hours.", "These runs were for 5 cuts of its faces together."]}}